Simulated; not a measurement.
{"formula": "ZnWO4", "space_group": "P2/c", "property": "the electronic and static permittivities, Born charges and optical vibrations at Γ", "method": {"name": "the dielectric response, starting from the crystal as relaxed in r²SCAN+D3", "program": "our DFT code", "run_in": "r²SCAN+D3", "as_run": ["Our DFT code calculated the response to a field and the vibrations at Γ by perturbation theory in r²SCAN+D3, for the relaxed crystal."], "by_quantity": ["birefringence: r²SCAN+D3, of the electrons alone, at long wavelengths; in size", "refractive index: r²SCAN+D3, of the electrons alone, at long wavelengths"], "in_general": "Perturbation theory gives the electronic permittivity and, except in most magnets, the Born charges. Where it can't take the ground state's functional, another stands in. Harmonic vibrations give the ions' part. Against measurements, r²SCAN's electronic permittivity was typically 5% off (HSE06's 2%), at worst 31% high or 66% low, and the top frequency 3%. Across 120 crystals, r²SCAN's static permittivity was typically 4% off below 20, and 21% above. Our DFT code gives the electrons' response and force constants. A repeat uses VASP. Our own scripts take slopes where runs give only forces or Berry phases, impose symmetry and sum rules, find the modes, and apply Gonze and Lee's formulas."}, "notes": ["Our DFT code calculated the response to a field and the vibrations at Γ by perturbation theory in r²SCAN+D3, for the relaxed crystal."], "values": {"electronic_permittivity": 4.93, "static_permittivity": 17.4, "refractive_index": 2.221, "birefringence": 0.157, "lowest_optical_vibration_at_Γ_in_cm⁻¹": 90, "highest_vibration_at_Γ_without_the_longitudinal_shift_in_cm⁻¹": 906, "highest_vibration_at_Γ_with_the_longitudinal_shift_in_cm⁻¹": 906}, "structure": {"cell": {"a": 4.659, "b": 5.701, "c": 4.903, "beta": 90.48}, "sites": [["Zn", "2e", 0, 0.1786, 0.25], ["W", "2f", 0.5, 0.6832, 0.25], ["O", "4g", 0.2436, 0.1229, 0.5969], ["O", "4g", 0.2824, 0.3942, 0.064]], "relaxed_in": "r²SCAN+D3", "starting_structure": "a measured one from the Crystallography Open Database"}, "notes_on_the_results": {"notes": ["Electronic permittivity ε∞, with the ions held: 4.66 along b, and from 4.77 to 5.36 in the plane of a and c, with a mean of 4.93. Well below the gap and above the vibrations, the mean gives a refractive index of 2.221, and the birefringence is 0.157.", "Born charges in e, as means over directions: Zn +2.86 (principal values +2.62, +2.62 and +3.35), W +6.20 (principal values +5.16, +5.87 and +7.58), O1 −2.17 (principal values −4.10, −1.40 and −1.02), O2 −2.36 (principal values −3.84, −2.23 and −1.01).", "Static permittivity, with the ions free and the cell held: 13.8 along b, and from 16.7 to 21.5 in the plane of a and c, with a mean of 17.4. Of the 12.4 that the ions add to the mean, 2.89 comes from the vibration at 241 cm⁻¹ (kinetic energy 84% O and 15% W), 1.70 from that at 146 cm⁻¹ (51% Zn, 37% O and 12% W) and 1.53 from that at 262 cm⁻¹ (87% O). The polar vibrations' mean frequency, weighted by what each adds and taken over inverse squares, is 220 cm⁻¹.", "Optical vibrations at Γ, without the longitudinal shift, run from 90 to 906 cm⁻¹, and number 33. The lowest one's kinetic energy is 78% W and 16% Zn, and the highest one's 97% O. With the field that a long polar wave brings, the polar vibrations reach 901 cm⁻¹ at most, so the highest frequency is still the 906 of one that isn't polar."]}, "run_times": {"this_calculation": ["Our DFT code, r²SCAN+D3 DFPT Γ-point phonons, permittivity and Born charges with their ground state (12 atoms, 72 k-points, 288-point k-mesh for the field's response in a reduced basis): 2.8 min on 16 vCPUs (Intel Xeon)."]}}